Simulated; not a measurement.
{"formula": "CdGeN2", "space_group": "I-42d", "property": "large polarons", "method": {"name": "r²SCAN, by Fröhlich's model and Feynman's solution of it, from the band masses, the Born charges and the vibrations at Γ", "program": "dft", "known_error": "In our tests on six simple semiconductors and halides, the electrons' coupling lay within 20% of the value that follows from measurements in five (listed by Devreese, arXiv:cond-mat/0004497) and was half of it in CuCl (whose measured phonon we took from memory), and holes, edges of d or f bands and compounds of Pb, Bi or Po weren't tested."}, "notes": ["Masses are in electron masses, at the polar phonons' energy from each band edge, and α is the Fröhlich coupling. The model leaves out short-range forces, which can trap a carrier whatever its α.", "Here k is in the reciprocal vectors of the cell that is given.", "The remaining notes are on the crystal's structure and ground state.", "The gap in r²SCAN is typically 20 to 30% too narrow, by our tests."], "caution": "Some of these results are doubtful; see the notes after them.", "values": {"electron_frohlich_coupling": 0.401, "electron_polaron_binding_meV": 29, "electron_polaron_mass_m_e": 0.16, "hole_frohlich_coupling": null, "hole_polaron_binding_meV": null, "hole_polaron_mass_m_e": null, "mean_longitudinal_polar_phonon_meV": 71}, "structure": {"cell": {"a": 4.92, "c": 8.624}, "sites": [["Cd", "4a", 0, 0, 0], ["Ge", "4b", 0, 0, 0.5], ["N", "8d", 0.3186, 0.25, 0.125]], "relaxed_in": "r²SCAN", "starting_structure": "a calculated one from the Materials Project"}, "ground_state": {"method": "r²SCAN", "program": "dft", "energy_above_hull_meV_per_atom": 10, "magnetic_order": "none"}, "notes_on_the_results": {"notes": ["ε∞ is 6.28 and ε₀ is 11.7, and 1/ε∞ − 1/ε₀, as a mean over directions, is 0.0736. The longitudinal polar modes that screen most lie between 36 and 100 meV.", "Electrons, at Γ: the conductivity mass is 0.15, and α uses ⟨√m⟩² = 0.15. Summed over the polar modes, α is 0.40, and with a mean phonon of 71 meV the length √(ħ/2mω) is 19.2 Å. The polaron is bound by 28.5 meV, and its mass is 0.16.", "Holes, at Γ: the conductivity mass is 0.46, and α uses ⟨√m⟩² = 0.66. Summed over the polar modes, α is 0.83, and with a mean phonon of 72 meV the length √(ħ/2mω) is 8.9 Å. The polaron is bound by 60.6 meV, and its mass is 0.59. With the band's anisotropy, the coupling is taken to add to the polaron's mass as α = 1.33 would in a round band. By direction and band, the masses run from about 0.15 to 1.8 or more, so one mass stands for them only roughly. None of these numbers for the holes counts as a value, since in r²SCAN another valley at a point near k = (0.63, 0, 0), or a flat stretch of the band, lies within 0.05 eV of their edge, and the model leaves that out.", "With so narrow a calculated gap, ε∞ and a light band's mass can be far off, and the polarons' values with them.", "The remaining notes are on the crystal's structure and ground state.", "The crystal lies 10 meV per atom above another structure of this formula, one from the Materials Project in space group Pna2_1."]}, "run_times": {"this_property": ["r²SCAN DFPT Γ-point phonons, permittivity and Born charges with their ground state (8 atoms, 200 k-points, 600-point k-mesh for the density and further k-points of its own for the field's response): 42 s on 16 vCPUs (AMD EPYC).", "r²SCAN single point with band energies, 4 runs (8 atoms, 5×5×5 k-mesh): from 5 s (bands at 11 k-points) to 8 s (bands at 49 k-points) on 4 vCPUs (AMD EPYC), summing to 25 s.", "Together these used 13 vCPU-minutes."]}}